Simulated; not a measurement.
{"formula": "NpOs2Si2", "space_group": "I4/mmm", "property": "Bader charges", "method": {"name": "r²SCAN, with Bader's analysis of the density", "program": "our DFT code", "known_error": "In our tests on over 100 crystals, our DFT code's and VASP's mean charges of an element differed by 0.01 e in the median, and by about 0.3 e at most, in perchlorates, where our DFT code's match a calculation with all the electrons."}, "notes": ["A Bader charge is not an oxidation state: in a salt it's usually smaller, and in an alloy it also counts how the atoms share the space.", "Our own script averages the atoms' charges, and gives any maximum of the density on a bond between two like atoms of a non-metal or metalloid to those atoms.", "Electrons between the atoms, as in an electride, count as an atom's unless the density has a maximum there.", "The values leave out spin–orbit coupling.", "The remaining notes are on the crystal's structure and ground state.", "A partly filled 5f shell has several states in r²SCAN, and a calculation can end in one that is up to 0.1 eV per atom above the lowest, with another gap and another ranking of the magnetic orders. In our tests, r²SCAN's volumes for metals with moments on uranium, plutonium or americium ran from 6% too small to 15% too large.", "The ground state's moments on neptunium are the spins alone, without the orbital moments that spin–orbit coupling brings. The real moments on neptunium, and their order, may be quite different, and in many such metals they vanish.", "DFT can miss strong correlation in the 5f bands of neptunium, so the real states at the Fermi level may be quite different.", "r²SCAN can give a metal moments that are too large, or that the real one lacks, and can choose the wrong order."], "values": {"mean_charges_e": {"Np": 1.6, "Os": -1.44, "Si": 0.64}, "mean_basin_volumes_Å3": {"Np": 19.5, "Os": 20.6, "Si": 11.9}}, "structure": {"cell": {"a": 4.183, "c": 9.662}, "sites": [["Np", "2a", 0, 0, 0], ["Os", "4d", 0, 0.5, 0.25], ["Si", "4e", 0, 0, 0.3699]], "relaxed_in": "r²SCAN", "starting_structure": "a calculated one from the Materials Project"}, "ground_state": {"method": "r²SCAN", "program": "our DFT code", "energy_above_hull_meV_per_atom": 0, "magnetic_order": "ferromagnetic", "kind_of_order_is_decided_in_this_method": false}, "run_times": {"this_property": ["Our DFT code, r²SCAN single point with Bader charges (10 atoms, 576 k-points, spin-polarised): 2.1 min on 16 vCPUs (AMD EPYC)."]}}